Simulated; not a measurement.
{"formula": "Sr2Cu2TeO6Br2", "space_group": "P2_1/c", "property": "shifts of the vibrations at Γ with pressure", "method": {"name": "harmonic modes at Γ, from force constants by displacements in r²SCAN, in cells with 2% less and more volume, with the shape and atoms relaxed, in the same magnetic order", "program": "The DFT code, with our own scripts for the modes and their slopes", "known_error": "We haven't tested a magnet's slopes against measurement, but in 14 insulators without moments, half of 62 measured slopes, all under 10 cm⁻¹ per GPa, were met within 0.4."}, "notes": ["A Grüneisen parameter is −d ln ν/d ln V, and a slope is that times the frequency over the bulk modulus, both at zero pressure and 0 K.", "Under 50 cm⁻¹ neither a Grüneisen parameter nor a slope counts as a value, since a small error in the forces can change them much.", "In our tests, two codes' Grüneisen parameters differed by up to 0.15 for lines above 170 cm⁻¹, and mostly by up to 0.4 for those from 90 to 150, and none under 90 was compared. For a line near 90 cm⁻¹ that pressure softens fast, they were −5.9 and −4.4.", "Polar modes are taken at their transverse frequencies.", "The cell's angles change too, so the axes' changes needn't add up to the volume's.", "The values leave out spin–orbit coupling.", "The remaining notes are on the crystal's structure and ground state.", "r²SCAN can choose the wrong magnetic order, or give one to a crystal that really has none."], "caution": "The crystal's structure or ground state is in some doubt; see the notes after the results.", "values": {"highest_mode_slope_cm-1_per_GPa": 6.4, "highest_mode_gruneisen_parameter": 0.46, "least_gruneisen_parameter_of_modes_from_50_cm-1": 0.12, "modes": [{"frequency_cm-1": 45, "symmetry": "Au", "allowed_in": "infrared", "gruneisen_parameter": null, "slope_cm-1_per_GPa": null, "kinetic_energy_and_motion": "Br 69%, Sr 25%"}, {"frequency_cm-1": 48, "symmetry": "Bg", "allowed_in": "Raman", "gruneisen_parameter": null, "slope_cm-1_per_GPa": null, "kinetic_energy_and_motion": "Br 50%, Sr 40%"}, {"frequency_cm-1": 56, "symmetry": "Ag", "allowed_in": "Raman", "gruneisen_parameter": 1.5, "slope_cm-1_per_GPa": 1.7, "kinetic_energy_and_motion": "Sr 65%, Br 33%"}, {"frequency_cm-1": 64, "symmetry": "Au", "allowed_in": "infrared", "gruneisen_parameter": 3.0, "slope_cm-1_per_GPa": 3.8, "kinetic_energy_and_motion": "Sr 50%, Br 24%"}, {"frequency_cm-1": 64, "symmetry": "Ag", "allowed_in": "Raman", "gruneisen_parameter": 1.6, "slope_cm-1_per_GPa": 2.1, "kinetic_energy_and_motion": "Br 57%, Sr 42%"}, {"frequency_cm-1": 66, "symmetry": "Bu", "allowed_in": "infrared", "gruneisen_parameter": 1.3, "slope_cm-1_per_GPa": 1.8, "kinetic_energy_and_motion": "Br 75%"}, {"frequency_cm-1": 76, "symmetry": "Bu", "allowed_in": "infrared", "gruneisen_parameter": 2.2, "slope_cm-1_per_GPa": 3.3, "kinetic_energy_and_motion": "Sr 60%, Br 28%"}, {"frequency_cm-1": 81, "symmetry": "Bg", "allowed_in": "Raman", "gruneisen_parameter": 0.9, "slope_cm-1_per_GPa": 1.4, "kinetic_energy_and_motion": "Br 53%, Sr 42%"}, {"frequency_cm-1": 82, "symmetry": "Bg", "allowed_in": "Raman", "gruneisen_parameter": 3.4, "slope_cm-1_per_GPa": 5.6, "kinetic_energy_and_motion": "Br 45%, Cu 22%, Sr 21%"}, {"frequency_cm-1": 84, "symmetry": "Ag", "allowed_in": "Raman", "gruneisen_parameter": 2.3, "slope_cm-1_per_GPa": 3.9, "kinetic_energy_and_motion": "Br 75%, Sr 23%"}, {"frequency_cm-1": 86, "symmetry": "Au", "allowed_in": "infrared", "gruneisen_parameter": 1.2, "slope_cm-1_per_GPa": 2.1, "kinetic_energy_and_motion": "Br 40%, Te 22%"}, {"frequency_cm-1": 90, "symmetry": "Bu", "allowed_in": "infrared", "gruneisen_parameter": 3.5, "slope_cm-1_per_GPa": 6.2, "kinetic_energy_and_motion": "Sr 56%, Br 25%"}, {"frequency_cm-1": 95, "symmetry": "Bg", "allowed_in": "Raman", "gruneisen_parameter": 1.8, "slope_cm-1_per_GPa": 3.4, "kinetic_energy_and_motion": "Br 77%, Sr 21%"}, {"frequency_cm-1": 96, "symmetry": "Au", "allowed_in": "infrared", "gruneisen_parameter": 1.1, "slope_cm-1_per_GPa": 2.0, "kinetic_energy_and_motion": "Sr 34%, Cu 25%, Br 24%"}, {"frequency_cm-1": 97, "symmetry": "Bu", "allowed_in": "infrared", "gruneisen_parameter": 3.5, "slope_cm-1_per_GPa": 6.8, "kinetic_energy_and_motion": "Br 64%, Cu 25%"}, {"frequency_cm-1": 108, "symmetry": "Au", "allowed_in": "infrared", "gruneisen_parameter": 4.3, "slope_cm-1_per_GPa": 9.2, "kinetic_energy_and_motion": "Br 82%"}, {"frequency_cm-1": 111, "symmetry": "Ag", "allowed_in": "Raman", "gruneisen_parameter": 4.1, "slope_cm-1_per_GPa": 9.0, "kinetic_energy_and_motion": "Br 89%"}, {"frequency_cm-1": 112, "symmetry": "Bu", "allowed_in": "infrared", "gruneisen_parameter": 0.7, "slope_cm-1_per_GPa": 1.5, "kinetic_energy_and_motion": "Te 34%, Cu 29%, O 18%"}, {"frequency_cm-1": 127, "symmetry": "Ag", "allowed_in": "Raman", "gruneisen_parameter": 0.5, "slope_cm-1_per_GPa": 1.2, "kinetic_energy_and_motion": "Cu 47%, Sr 39%"}, {"frequency_cm-1": 128, "symmetry": "Bg", "allowed_in": "Raman", "gruneisen_parameter": 1.9, "slope_cm-1_per_GPa": 4.7, "kinetic_energy_and_motion": "Sr 50%, Br 23%, Cu 15%"}, {"frequency_cm-1": 134, "symmetry": "Au", "allowed_in": "infrared", "gruneisen_parameter": 1.6, "slope_cm-1_per_GPa": 4.2, "kinetic_energy_and_motion": "Sr 48%, Br 29%"}, {"frequency_cm-1": 136, "symmetry": "Bg", "allowed_in": "Raman", "gruneisen_parameter": 0.9, "slope_cm-1_per_GPa": 2.5, "kinetic_energy_and_motion": "Sr 51%, Cu 38%"}, {"frequency_cm-1": 138, "symmetry": "Ag", "allowed_in": "Raman", "gruneisen_parameter": 1.7, "slope_cm-1_per_GPa": 4.6, "kinetic_energy_and_motion": "Sr 50%, Br 32%, Cu 15%"}, {"frequency_cm-1": 139, "symmetry": "Bu", "allowed_in": "infrared", "gruneisen_parameter": 1.6, "slope_cm-1_per_GPa": 4.5, "kinetic_energy_and_motion": "Sr 44%, Br 39%"}, {"frequency_cm-1": 145, "symmetry": "Au", "allowed_in": "infrared", "gruneisen_parameter": 0.9, "slope_cm-1_per_GPa": 2.5, "kinetic_energy_and_motion": "Sr 52%, Cu 22%"}, {"frequency_cm-1": 145, "symmetry": "Bg", "allowed_in": "Raman", "gruneisen_parameter": 2.2, "slope_cm-1_per_GPa": 6.2, "kinetic_energy_and_motion": "Sr 51%, Br 41%"}, {"frequency_cm-1": 154, "symmetry": "Bu", "allowed_in": "infrared", "gruneisen_parameter": 1.1, "slope_cm-1_per_GPa": 3.4, "kinetic_energy_and_motion": "Sr 52%, Cu 34%"}, {"frequency_cm-1": 159, "symmetry": "Au", "allowed_in": "infrared", "gruneisen_parameter": 0.8, "slope_cm-1_per_GPa": 2.6, "kinetic_energy_and_motion": "Te 30%, Cu 27%, Sr 25%"}, {"frequency_cm-1": 167, "symmetry": "Bu", "allowed_in": "infrared", "gruneisen_parameter": 0.6, "slope_cm-1_per_GPa": 1.9, "kinetic_energy_and_motion": "Te 43%, Sr 21%, Cu 17%"}, {"frequency_cm-1": 170, "symmetry": "Ag", "allowed_in": "Raman", "gruneisen_parameter": 0.91, "slope_cm-1_per_GPa": 3.1, "kinetic_energy_and_motion": "Sr 64%, Cu 29%"}, {"frequency_cm-1": 171, "symmetry": "Bg", "allowed_in": "Raman", "gruneisen_parameter": 0.54, "slope_cm-1_per_GPa": 1.8, "kinetic_energy_and_motion": "Cu 58%, O 21%, Sr 19%"}, {"frequency_cm-1": 181, "symmetry": "Ag", "allowed_in": "Raman", "gruneisen_parameter": 0.5, "slope_cm-1_per_GPa": 1.8, "kinetic_energy_and_motion": "Cu 63%, O 35%"}, {"frequency_cm-1": 191, "symmetry": "Au", "allowed_in": "infrared", "gruneisen_parameter": 0.12, "slope_cm-1_per_GPa": 0.5, "kinetic_energy_and_motion": "Cu 45%, Te 44%"}, {"frequency_cm-1": 204, "symmetry": "Ag", "allowed_in": "Raman", "gruneisen_parameter": 1.1, "slope_cm-1_per_GPa": 4.4, "kinetic_energy_and_motion": "Cu 50%, O 44%"}, {"frequency_cm-1": 217, "symmetry": "Bg", "allowed_in": "Raman", "gruneisen_parameter": 0.3, "slope_cm-1_per_GPa": 1.3, "kinetic_energy_and_motion": "Cu 50%, O 47%"}, {"frequency_cm-1": 220, "symmetry": "Au", "allowed_in": "infrared", "gruneisen_parameter": 0.82, "slope_cm-1_per_GPa": 3.6, "kinetic_energy_and_motion": "Cu 42%, Te 25%, O 20%"}, {"frequency_cm-1": 229, "symmetry": "Bg", "allowed_in": "Raman", "gruneisen_parameter": 0.63, "slope_cm-1_per_GPa": 2.9, "kinetic_energy_and_motion": "O 76%, Cu 22%"}, {"frequency_cm-1": 243, "symmetry": "Bu", "allowed_in": "infrared", "gruneisen_parameter": 0.25, "slope_cm-1_per_GPa": 1.2, "kinetic_energy_and_motion": "Cu 46%, Te 40%"}, {"frequency_cm-1": 268, "symmetry": "Ag", "allowed_in": "Raman", "gruneisen_parameter": 0.22, "slope_cm-1_per_GPa": 1.2, "kinetic_energy_and_motion": "O 71%, Cu 28%"}, {"frequency_cm-1": 275, "symmetry": "Au", "allowed_in": "infrared", "gruneisen_parameter": 0.47, "slope_cm-1_per_GPa": 2.5, "kinetic_energy_and_motion": "O 95%"}, {"frequency_cm-1": 283, "symmetry": "Ag", "allowed_in": "Raman", "gruneisen_parameter": 0.4, "slope_cm-1_per_GPa": 2.3, "kinetic_energy_and_motion": "O 66%, Cu 33%"}, {"frequency_cm-1": 293, "symmetry": "Bg", "allowed_in": "Raman", "gruneisen_parameter": 0.43, "slope_cm-1_per_GPa": 2.5, "kinetic_energy_and_motion": "O 54%, Cu 45%"}, {"frequency_cm-1": 296, "symmetry": "Bu", "allowed_in": "infrared", "gruneisen_parameter": 0.42, "slope_cm-1_per_GPa": 2.5, "kinetic_energy_and_motion": "O 90%"}, {"frequency_cm-1": 297, "symmetry": "Bu", "allowed_in": "infrared", "gruneisen_parameter": 0.71, "slope_cm-1_per_GPa": 4.2, "kinetic_energy_and_motion": "Cu 44%, O 43%"}, {"frequency_cm-1": 308, "symmetry": "Au", "allowed_in": "infrared", "gruneisen_parameter": 0.27, "slope_cm-1_per_GPa": 1.7, "kinetic_energy_and_motion": "Cu 43%, Te 43%"}, {"frequency_cm-1": 334, "symmetry": "Au", "allowed_in": "infrared", "gruneisen_parameter": 0.21, "slope_cm-1_per_GPa": 1.4, "kinetic_energy_and_motion": "O 83%"}, {"frequency_cm-1": 345, "symmetry": "Ag", "allowed_in": "Raman", "gruneisen_parameter": 0.8, "slope_cm-1_per_GPa": 5.5, "kinetic_energy_and_motion": "O 92%; stretches Cu–O"}, {"frequency_cm-1": 351, "symmetry": "Bu", "allowed_in": "infrared", "gruneisen_parameter": 0.37, "slope_cm-1_per_GPa": 2.6, "kinetic_energy_and_motion": "O 83%"}, {"frequency_cm-1": 367, "symmetry": "Bu", "allowed_in": "infrared", "gruneisen_parameter": 0.44, "slope_cm-1_per_GPa": 3.2, "kinetic_energy_and_motion": "O 61%, Te 30%"}, {"frequency_cm-1": 372, "symmetry": "Au", "allowed_in": "infrared", "gruneisen_parameter": 0.6, "slope_cm-1_per_GPa": 4.4, "kinetic_energy_and_motion": "O 89%"}, {"frequency_cm-1": 382, "symmetry": "Bg", "allowed_in": "Raman", "gruneisen_parameter": 0.78, "slope_cm-1_per_GPa": 5.9, "kinetic_energy_and_motion": "O 91%; stretches Cu–O"}, {"frequency_cm-1": 401, "symmetry": "Ag", "allowed_in": "Raman", "gruneisen_parameter": 0.35, "slope_cm-1_per_GPa": 2.8, "kinetic_energy_and_motion": "O 98%"}, {"frequency_cm-1": 415, "symmetry": "Bu", "allowed_in": "infrared", "gruneisen_parameter": 0.4, "slope_cm-1_per_GPa": 3.3, "kinetic_energy_and_motion": "O 82%; stretches Cu–O"}, {"frequency_cm-1": 418, "symmetry": "Au", "allowed_in": "infrared", "gruneisen_parameter": 0.3, "slope_cm-1_per_GPa": 2.5, "kinetic_energy_and_motion": "O 91%"}, {"frequency_cm-1": 442, "symmetry": "Bg", "allowed_in": "Raman", "gruneisen_parameter": 0.43, "slope_cm-1_per_GPa": 3.7, "kinetic_energy_and_motion": "O 89%; stretches Cu–O"}, {"frequency_cm-1": 466, "symmetry": "Ag", "allowed_in": "Raman", "gruneisen_parameter": 0.43, "slope_cm-1_per_GPa": 4.0, "kinetic_energy_and_motion": "O 89%; stretches Cu–O"}, {"frequency_cm-1": 472, "symmetry": "Au", "allowed_in": "infrared", "gruneisen_parameter": 0.59, "slope_cm-1_per_GPa": 5.5, "kinetic_energy_and_motion": "O 79%; stretches Cu–O"}, {"frequency_cm-1": 474, "symmetry": "Bu", "allowed_in": "infrared", "gruneisen_parameter": 0.24, "slope_cm-1_per_GPa": 2.3, "kinetic_energy_and_motion": "O 88%; stretches Cu–O"}, {"frequency_cm-1": 477, "symmetry": "Bg", "allowed_in": "Raman", "gruneisen_parameter": 0.26, "slope_cm-1_per_GPa": 2.5, "kinetic_energy_and_motion": "O 91%; stretches Cu–O"}, {"frequency_cm-1": 512, "symmetry": "Au", "allowed_in": "infrared", "gruneisen_parameter": 0.34, "slope_cm-1_per_GPa": 3.5, "kinetic_energy_and_motion": "O 83%; stretches Cu–O"}, {"frequency_cm-1": 512, "symmetry": "Ag", "allowed_in": "Raman", "gruneisen_parameter": 0.38, "slope_cm-1_per_GPa": 3.8, "kinetic_energy_and_motion": "O 94%; stretches Cu–O"}, {"frequency_cm-1": 518, "symmetry": "Bu", "allowed_in": "infrared", "gruneisen_parameter": 0.64, "slope_cm-1_per_GPa": 6.5, "kinetic_energy_and_motion": "O 84%; stretches Cu–O"}, {"frequency_cm-1": 521, "symmetry": "Bg", "allowed_in": "Raman", "gruneisen_parameter": 0.55, "slope_cm-1_per_GPa": 5.7, "kinetic_energy_and_motion": "O 100%; stretches Cu–O"}, {"frequency_cm-1": 562, "symmetry": "Ag", "allowed_in": "Raman", "gruneisen_parameter": 0.42, "slope_cm-1_per_GPa": 4.7, "kinetic_energy_and_motion": "O 99%; stretches Te–O"}, {"frequency_cm-1": 569, "symmetry": "Bg", "allowed_in": "Raman", "gruneisen_parameter": 0.39, "slope_cm-1_per_GPa": 4.4, "kinetic_energy_and_motion": "O 99%; stretches Te–O"}, {"frequency_cm-1": 587, "symmetry": "Bu", "allowed_in": "infrared", "gruneisen_parameter": 0.4, "slope_cm-1_per_GPa": 4.7, "kinetic_energy_and_motion": "O 89%; stretches Te–O"}, {"frequency_cm-1": 594, "symmetry": "Au", "allowed_in": "infrared", "gruneisen_parameter": 0.35, "slope_cm-1_per_GPa": 4.1, "kinetic_energy_and_motion": "O 88%; stretches Te–O"}, {"frequency_cm-1": 627, "symmetry": "Ag", "allowed_in": "Raman", "gruneisen_parameter": 0.49, "slope_cm-1_per_GPa": 6.1, "kinetic_energy_and_motion": "O 99%; stretches Te–O"}, {"frequency_cm-1": 638, "symmetry": "Bg", "allowed_in": "Raman", "gruneisen_parameter": 0.43, "slope_cm-1_per_GPa": 5.5, "kinetic_energy_and_motion": "O 99%; stretches Te–O"}, {"frequency_cm-1": 639, "symmetry": "Au", "allowed_in": "infrared", "gruneisen_parameter": 0.56, "slope_cm-1_per_GPa": 7.1, "kinetic_energy_and_motion": "O 87%; stretches Te–O"}, {"frequency_cm-1": 647, "symmetry": "Bu", "allowed_in": "infrared", "gruneisen_parameter": 0.48, "slope_cm-1_per_GPa": 6.1, "kinetic_energy_and_motion": "O 89%; stretches Te–O"}, {"frequency_cm-1": 686, "symmetry": "Bu", "allowed_in": "infrared", "gruneisen_parameter": 0.51, "slope_cm-1_per_GPa": 7.0, "kinetic_energy_and_motion": "O 94%; stretches Te–O"}, {"frequency_cm-1": 689, "symmetry": "Au", "allowed_in": "infrared", "gruneisen_parameter": 0.49, "slope_cm-1_per_GPa": 6.7, "kinetic_energy_and_motion": "O 93%; stretches Te–O"}, {"frequency_cm-1": 696, "symmetry": "Ag", "allowed_in": "Raman", "gruneisen_parameter": 0.45, "slope_cm-1_per_GPa": 6.2, "kinetic_energy_and_motion": "O 99%; stretches Te–O"}, {"frequency_cm-1": 701, "symmetry": "Bg", "allowed_in": "Raman", "gruneisen_parameter": 0.46, "slope_cm-1_per_GPa": 6.4, "kinetic_energy_and_motion": "O 98%; stretches Te–O and Cu–O"}], "bulk_modulus_GPa": 50, "percent_change_of_axes_for_1_percent_of_volume": {"a": 0.64, "b": 0.08, "c": 0.28}}, "structure": {"cell": {"a": 9.493, "b": 5.204, "c": 9.384, "beta": 95.14}, "sites": [["Sr", "4e", 0.2758, 0.1025, 0.6829], ["Cu", "4e", 0.0801, 0.5174, 0.8648], ["Te", "2a", 0, 0, 0], ["Br", "4e", 0.3885, 0.6122, 0.8367], ["O", "4e", 0.033, 0.164, 0.187], ["O", "4e", 0.1169, 0.7045, 0.0452], ["O", "4e", 0.1614, 0.1903, 0.9422]], "relaxed_in": "r²SCAN", "starting_structure": "a measured one from the Crystallography Open Database"}, "ground_state": {"method": "r²SCAN", "program": "dft", "energy_above_hull_meV_per_atom": 0, "magnetic_order": "antiferromagnetic"}, "notes_on_the_results": {"notes": ["A separate calculation of its harmonic spectrum, by frozen waves, found no imaginary mode at its own wavevectors.", "The remaining notes are on the crystal's structure and ground state.", "Without a U, the gap in r²SCAN of a compound with moments on an open d shell can be several times too narrow."]}, "run_times": {"this_property": ["r²SCAN relaxation in a fixed cell, 9 runs (26 atoms, 80 k-points, spin-polarised): from 61 s (2 steps) to 2.3 min (6 steps) on 16 vCPUs (AMD EPYC), summing to 13 min.", "r²SCAN finite-difference Γ-point phonons with their ground state, 3 runs (26 atoms, 36 k-points, spin-polarised): 12 to 26 min each on 16 vCPUs, summing to 50 min.", "Together these used 17 vCPU-hours."]}}